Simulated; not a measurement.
{"formula": "YCoAl4", "space_group": "Cmcm", "property": "electric field gradients and quadrupole couplings", "method": {"name": "r²SCAN", "program": "dft", "known_error": "In our tests on 74 crystals, 83 quadrupole couplings of various elements lay typically 10% from the measured ones, and within 25% four times in five, though small ones can be far off."}, "notes": ["The gradients are for atoms at rest. Vzz is the tensor's principal value of largest size. A coupling is the size of eQVzz/h, for the isotope's tabulated quadrupole moment Q (Stone, IAEA, INDC(NDS)-0833, 2021). A site's number counts its element's sites in the structure's order.", "The remaining notes are on the crystal's structure and ground state.", "r²SCAN puts the magnetic metals Cr, Fe and Co too low in energy beside many of their compounds, so one that has been made can seem unstable, most of all where that element is among its competing phases."], "caution": "Some of these results are doubtful; see the notes after them.", "structure": {"cell": {"a": 4.033, "b": 15.529, "c": 6.515}, "sites": [["Y", "4c", 0, 0.3806, 0.25], ["Co", "4c", 0, 0.7256, 0.25], ["Al", "4a", 0, 0, 0], ["Al", "4c", 0, 0.5789, 0.25], ["Al", "8f", 0, 0.1913, 0.0535]], "relaxed_in": "r²SCAN", "starting_structure": "a calculated one from the Alexandria database"}, "values": {"sites": {"Y": {"Vzz_1e21_V_per_m2": 5.46, "asymmetry": 0.19}, "Co": {"Vzz_1e21_V_per_m2": 2.44, "asymmetry": 0.04, "isotope": "59Co", "quadrupole_coupling_size_MHz": 24.8, "highest_NQR_line_MHz": 5.3}, "Al1": {"Vzz_1e21_V_per_m2": 1.73, "asymmetry": 0.86, "Vzz_axis": "at 49° to its shortest bond (to Al)", "isotope": "27Al", "quadrupole_coupling_size_MHz": 6.11, "highest_NQR_line_MHz": 1.65}, "Al2": {"Vzz_1e21_V_per_m2": -3.75, "asymmetry": 0.14, "Vzz_axis": "along b (towards a neighbouring Co)", "isotope": "27Al", "quadrupole_coupling_size_MHz": 13.3, "highest_NQR_line_MHz": 3.97}, "Al3": {"Vzz_1e21_V_per_m2": 2.57, "asymmetry": 0.5, "Vzz_axis": "along b", "isotope": "27Al", "quadrupole_coupling_size_MHz": 9.12, "highest_NQR_line_MHz": 2.62}}}, "ground_state": {"method": "r²SCAN", "program": "dft", "energy_above_hull_meV_per_atom": 29, "magnetic_order": "none"}, "notes_on_the_results": {"notes": ["By Löwdin's projections, Al1's p orbital along the axis of Vzz holds 0.65 electrons, and the two across it 0.77 each on average; Al2's p orbital along the axis of Vzz holds 0.84 electrons, and the two across it 0.67 each on average; Al3's p orbital along the axis of Vzz holds 0.70 electrons, and the two across it 0.79 each on average. These counts move charge from anions to cations, so they compare only between sites with like neighbours, and to about 0.03 electron. In our tests an imbalance of under 0.2 electron followed the gradient poorly.", "At Y and Co, a coarser mesh of k-points may change the gradient by up to a quarter, or by 0.04 × 10²¹ V/m² where it is small.", "Where the asymmetry is near 1, Vzz's sign and axis say little.", "The remaining notes are on the crystal's structure and ground state.", "Another structure of this formula, one built by analogy with a form of CeCoAl₄, in space group Pmma, lies 24 meV per atom below the crystal."]}, "run_times": {"this_property": ["r²SCAN single point with electric field gradients, 2 runs (12 atoms): 8 s (480 k-points) and 11 s (960 k-points) on 16 vCPUs (AMD EPYC).", "r²SCAN single point (12 atoms, 480 k-points): 10 s on 16 vCPUs (AMD EPYC).", "Together these used 7.7 vCPU-minutes."]}}